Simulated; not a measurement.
{"material": "Fm-3m Ir(111) on R-3m SrSn₂As₂(0001)", "family": "joints between two conductors", "design": {"substrate": "SrSn2As2", "film": "Ir", "fit": 1}, "method": "One abrupt interface between two stoichiometric slabs in vacuum, at 0 K, with the film strained to the substrate. Indices are on the axes of each space group's standard setting. Each crystal was relaxed beforehand in r²SCAN+rVV10 in VASP. The learned potential PET-MAD ranked its faces and endings, and with D3 chose the arrangement, and but for magnetic metals and some other magnets set the film's thinning and inner displacements and each slab's far face, which DFT holds as they are. r²SCAN+rVV10 in our DFT code (PAW, 480 eV, dipole correction) relaxed up to 6 Å on each side of the interface, and the same atoms of each slab alone, for up to three pairs of endings. The values are those of the pair with the highest work of separation less the cost of its two cuts, which is the potential's less what the bare slabs gain in DFT.", "check_against_measurements": {"summary": "The works were compared with published values for 30 pairs. The 6 pairs of solid elements, whose values rest on estimated surface energies, were 0.27 J/m² off (root mean square), but the 24 of a metal on a carbide, nitride or boride, mostly measured as liquid drops and then raised by 28% (the median by which the solid metals' calculated surface energies exceed their liquids' measured surface tensions), were 1.3 J/m² too high on average, and their differences hardly beat predicting none (1.15 against 1.26 J/m²). The work functions of 41 faces, nearly all of elements, were 0.31 eV off, and 0.11 eV too low on average. Works between other compounds, and the distance, are unchecked. About a fifth of the library was added after this comparison: most of its magnets, ordered alloys and semimetals, every crystal of over 24 atoms, and those with Pr, Nd or a noble gas.", "properties": {"work of separation": {"bar": "missed, with an error in a change of 1.18 J/m², against a bar of 0.45 and 1.44 for predicting no change", "least_change_taken_as_resolved": "1.45 J/m²"}, "contact potential": {"bar": "missed, with an error in a change of 0.41 eV, against a bar of 0.30 and 0.82 for predicting no change", "least_change_taken_as_resolved": "0.45 eV"}}}, "warnings": ["Nothing tests how far the two crystals would react in time, or whether this interface could be grown. Other faces, endings or oxygen contents can give very different values."], "caution": "Some of these results are doubtful; see the notes after them.", "substrate": {"formula": "SrSn2As2", "space_group": "R-3m", "lattice_lengths_A": [4.23, 4.23, 26.685], "face": "(0001)", "cells_in_the_ending": 1, "outer_planes_before_relaxing": "Sn, As at 1.4 Å", "on_the_relaxed_bare_face": "each element's outermost atom lies at a depth of 0.0 Å for Sn, 1.4 Å for As and 3.4 Å for Sr", "bare_work_function_eV": 3.78}, "film": {"formula": "Ir", "space_group": "Fm-3m", "lattice_lengths_A": [3.833, 3.833, 3.833], "face": "(111)", "cells_in_the_ending": 1, "outer_planes_before_relaxing": "Ir, Ir at 2.2 Å", "note": "The lattice lengths are the unstrained crystal's, and the bare levels the strained film's.", "bare_work_function_eV": 5.58}, "fit": "7 cells of Ir(111) on 3 of SrSn₂As₂(0001), with [2-31] along [10-10], in 46.5 Å² and 72 atoms; the film is strained by +2.2% and +2.2% in the plane and −0.9% along its normal", "values": {"work_of_separation_J_per_m2": 2.17, "shortest_distance_across_A": 2.55, "contact_potential_eV": 1.8}, "standard_errors": {"contact_potential_eV": 0.19}, "definitions": {"work_of_separation_J_per_m2": "The energy to part the interface into two relaxed slabs, with the film still strained.", "shortest_distance_across_A": "The shortest distance between an atom of the substrate and one of the film.", "contact_potential_eV": "The film's work function less the substrate's, on the bare faces that join.", "standard_errors": "Rough allowances for tied endings, a field in a slab, charge in r²SCAN's bands or a semimetal's gap on the k-mesh. They aren't statistical, and leave out the method's own error."}, "search": ["the learned potential PET-MAD, with D3's dispersion, relaxed 32 placings, and has a work of separation of 2.08 J/m² for this one", "SrSn₂As₂ ends, before relaxing and in one cell of its face, in Sn, As at 1.4 Å"], "other_endings": [], "bonding": "shortest distance across 2.55 Å (Ir–Sn, the film's atom first); contacts within 1.17 times their covalent radii and 0.7 Å of both atoms' shortest: Ir–Sn 15.1 per nm² at 2.55–2.76 Å", "structure": {"cell_A": [[0.0, 7.326, 0.0], [-6.345, -3.663, 0.0], [0.0, 0.0, 43.2]], "symbols": "Sn As Sr As Sn Sn As Sr As Sn Sn As Sr As Sn Sn As Sr As Sn Sn As Sr As Sn Sn As Sr As Sn Ir Ir Ir Ir Ir Ir Ir Ir Ir Ir Ir Ir Ir Ir Ir Ir Ir Ir Ir Ir Ir Ir Ir Ir Ir Ir Ir Ir Ir Ir Ir Ir Ir Ir Ir Ir Ir Ir Ir Ir Ir Ir", "substrate_atoms": 30, "positions_from_the_learned_potential_A": [[-4.23, 2.44, 7.22], [-4.23, 0.0, 8.6], [-2.12, 1.22, 10.53], [-4.23, 2.44, 12.51], [-2.11, 3.66, 13.86], [-2.11, 1.22, 16.1], [-4.23, 2.44, 17.46], [-4.24, -0.0, 19.39], [-2.11, 1.24, 21.4], [-4.21, 2.44, 22.89], [-0.0, 2.44, 7.22], [-0.0, 0.0, 8.6], [-4.23, -2.44, 10.53], [-6.34, -1.22, 12.51], [-4.23, -0.0, 13.86], [-4.23, -2.44, 16.1], [-6.34, -1.22, 17.46], [-6.34, 3.66, 19.4], [-4.25, -2.45, 21.43], [-6.33, -1.22, 22.89], [-2.12, -1.22, 7.22], [-2.12, 3.67, 8.6], [-0.0, 4.89, 10.53], [-2.11, -1.22, 12.51], [-0.0, -0.0, 13.86], [-6.34, 1.22, 16.1], [-2.11, -1.22, 17.46], [-2.12, 3.66, 19.4], [-6.32, 1.19, 21.42], [-2.1, 6.11, 22.58], [-2.38, 0.34, 35.98], [-3.59, -0.7, 33.85], [-3.89, 0.87, 31.67], [-2.38, 0.35, 29.45], [-3.58, -0.71, 27.3], [-3.88, 0.86, 25.12], [-6.0, -2.8, 35.98], [-0.87, -0.18, 33.85], [-1.17, 1.4, 31.67], [-5.99, -2.78, 29.44], [-0.88, -0.18, 27.29], [-1.17, 1.38, 25.11], [-0.57, 5.58, 35.98], [-1.77, 4.53, 33.85], [-2.08, 6.1, 31.67], [-0.56, 5.58, 29.45], [-1.77, 4.54, 27.29], [-2.07, 6.1, 25.13], [-3.28, 5.05, 35.98], [-4.49, 4.01, 33.85], [-4.8, -1.74, 31.67], [-3.28, 5.05, 29.45], [-4.49, 4.0, 27.28], [-4.77, -1.74, 25.11], [-4.19, 2.44, 35.98], [-5.4, 1.39, 33.85], [-5.7, 2.97, 31.67], [-4.19, 2.44, 29.45], [-5.39, 1.4, 27.28], [-5.71, 2.97, 25.12], [-5.1, -0.18, 35.98], [-6.31, -1.22, 33.85], [-0.26, 4.01, 31.67], [-5.11, -0.18, 29.44], [-6.3, -1.22, 27.27], [-0.27, 4.02, 25.11], [-1.47, 2.96, 35.98], [-2.68, 1.92, 33.85], [-2.98, 3.49, 31.67], [-1.46, 2.95, 29.44], [-2.68, 1.91, 27.28], [-2.97, 3.5, 25.11]], "relaxed_positions_A": [[-4.23, 2.44, 7.22], [-4.23, 0.0, 8.6], [-2.12, 1.22, 10.53], [-4.23, 2.44, 12.51], [-2.11, 3.66, 13.86], [-2.11, 1.22, 16.1], [-4.23, 2.44, 17.46], [-4.23, 0.01, 19.43], [-2.09, 1.24, 21.4], [-4.21, 2.44, 22.94], [-0.0, 2.44, 7.22], [-0.0, 0.0, 8.6], [-4.23, -2.44, 10.53], [-6.34, -1.22, 12.51], [-4.23, 0.0, 13.86], [-4.23, -2.44, 16.1], [-6.34, -1.22, 17.46], [-6.33, 3.66, 19.43], [-4.25, -2.43, 21.4], [-6.33, -1.22, 22.93], [-2.12, -1.22, 7.22], [-2.12, 3.67, 8.6], [-0.0, 4.89, 10.53], [-2.11, -1.22, 12.51], [0.0, 0.0, 13.86], [-6.34, 1.22, 16.1], [-2.11, -1.22, 17.46], [-2.11, 3.66, 19.43], [-6.32, 1.19, 21.4], [-2.1, 6.1, 22.59], [-2.38, 0.34, 36.01], [-3.59, -0.71, 33.88], [-3.89, 0.87, 31.69], [-2.39, 0.35, 29.49], [-3.59, -0.7, 27.31], [-3.89, 0.86, 25.15], [-6.01, -2.8, 36.01], [-0.87, -0.18, 33.88], [-1.17, 1.39, 31.69], [-6.0, -2.79, 29.5], [-0.87, -0.18, 27.31], [-1.18, 1.37, 25.15], [-0.57, 5.57, 36.01], [-1.78, 4.53, 33.88], [-2.08, 6.1, 31.69], [-0.57, 5.58, 29.49], [-1.78, 4.53, 27.31], [-2.08, 6.1, 25.14], [-3.29, 5.05, 36.01], [-4.5, 4.0, 33.88], [-4.8, -1.75, 31.69], [-3.29, 5.06, 29.49], [-4.5, 4.01, 27.31], [-4.79, -1.74, 25.16], [-4.2, 2.43, 36.01], [-5.4, 1.39, 33.88], [-5.71, 2.96, 31.69], [-4.2, 2.44, 29.5], [-5.4, 1.39, 27.31], [-5.72, 2.96, 25.15], [-5.1, -0.18, 36.01], [-6.31, -1.23, 33.88], [-0.27, 4.01, 31.69], [-5.11, -0.17, 29.5], [-6.31, -1.23, 27.31], [-0.28, 4.01, 25.16], [-1.48, 2.96, 36.01], [-2.68, 1.91, 33.88], [-2.99, 3.48, 31.69], [-1.48, 2.95, 29.5], [-2.68, 1.92, 27.31], [-2.98, 3.49, 25.15]], "largest_force_eV_per_A": 0.014}, "notes_on_the_results": {"warnings": ["SrSn₂As₂ has few states at its Fermi level, which its faces, strain or doping can therefore move, and it's calculated without spin–orbit coupling. On this k-mesh its slab shows a gap of 0.38 eV, within which that level is unsure, and the standard errors allow half of it."]}, "run_times": ["structure search with the learned potential PET-MAD and D3 (72 atoms): 162 s on 16 vCPUs (AMD EPYC).", "r²SCAN+rVV10 relaxation of a slab in our DFT code, 3 runs (30 to 72 atoms): 84 to 414 s each on 16 vCPUs (Intel Xeon).", "r²SCAN+rVV10 single point of a slab in our DFT code (72 atoms): 293 s on 60 vCPUs (Intel Xeon).", "r²SCAN+rVV10 single point of a slab in our DFT code, 2 runs (30 to 42 atoms): 171 to 197 s each on 16 vCPUs (Intel Xeon)."]}